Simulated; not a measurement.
{"formula": "Cs2KBr3", "space_group": "P-3m1", "property": "refractive index and optical absorption", "method": {"name": "r²SCAN+rVV10 by independent particles, moved to HSE06's gap, without excitons, local fields, phonons or spin–orbit coupling", "program": "dft", "known_error": "In our tests on 54 crystals with direct gaps over 1.2 eV, it missed the refractive index measured below the gap by 3% on average, while Abbe numbers were about a quarter too high, and absorption near the edge was often only half the measured."}, "notes": ["The onsets rest on HSE06's gap, which is too narrow in such halides, and leave out excitons, which lower a real edge and so take back part of that error. In our tests on five, that gap lay from 1.5 eV under the measured edge of absorption to 0.3 above it.", "The remaining notes are on the crystal's structure and ground state.", "The gap of a halide in r²SCAN+rVV10 is typically 25 to 35% too narrow, by our tests."], "caution": "Some of these results are doubtful; see the notes after them.", "structure": {"cell": {"a": 4.906, "c": 12.289}, "sites": [["Cs", "2d", "1/3", "2/3", 0.3213], ["K", "1a", 0, 0, 0], ["Br", "1b", 0, 0, 0.5], ["Br", "2d", "1/3", "2/3", 0.8578]], "relaxed_in": "r²SCAN+rVV10", "starting_structure": "a calculated one from the Open Quantum Materials Database"}, "values": {"refractive_index_at_long_wavelengths": 1.62, "electronic_permittivity": 2.64, "refractive_index_at_589_nm": 1.65, "birefringence_at_long_wavelengths": 0.004, "birefringence_at_589_nm": 0.005, "abbe_number": 38, "onset_of_direct_absorption_at_1_per_μm_eV": 5.56, "onset_above_band_gap_eV": 0.03, "onset_of_direct_absorption_at_10_per_μm_eV": 6.21, "direct_absorption_at_589_nm_per_μm": 0, "efficiency_of_an_ideal_solar_cell_0.5_μm_thick_by_direct_absorption_percent": 0.0}, "ground_state": {"method": "r²SCAN+rVV10", "program": "dft", "energy_above_hull_meV_per_atom": 37, "magnetic_order": "none"}, "notes_on_the_results": {"notes": ["Every transition is moved up by 0.68 eV, which makes the least direct gap 5.52 eV, as in HSE06. That is also its band gap.", "The transition across r²SCAN+rVV10's least direct gap, at Γ, is allowed: its Kane energy 2|p|²/m is 2.28 eV, as a mean over polarisations (0.00 across c and 6.8 along c). Another strong transition lies only 0.03 eV higher, and isn't counted.", "The polarisations' onsets lie close together: their spread, from where one reaches 1 per μm to where all do, is 0.04 eV.", "Up to 13 eV, the mean ε₂, smoothed by 0.1 eV, has peaks of 3.5 at 8.1 eV, 3.7 at 9.8 eV and 2.9 at 10.8 eV.", "Spin–orbit coupling, which is left out, narrows the least direct gap by 0.17 eV, and may move the onsets by as much."]}, "run_times": {"this_property": ["HSE06 single point with band energies (6 atoms, 36 k-points, bands at 3 k-points): 14 s on 16 vCPUs (Intel Xeon).", "r²SCAN+rVV10 single point with independent-particle optics (6 atoms, 72 k-points, 67 bands, k·p interpolation between the k-points): 32 s on 4 vCPUs (Intel Xeon).", "r²SCAN+rVV10 single point with independent-particle optics (6 atoms, 72 k-points, 1 k-point for the optics, 23 empty bands): 15 s on 4 vCPUs (Intel Xeon).", "Together these used 6.9 vCPU-minutes."]}}